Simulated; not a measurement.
{"material": "amorphous SiO₂/largely crystalline HfO₂ with an oxide layer of Lu", "family": "dipole layers between amorphous silica and largely crystalline hafnia", "design": {"dopant": "Lu", "codopant": null, "share": 50}, "added_cations_1e14_per_cm2": {"Lu": 7.26}, "method": "Learned potentials made this structure. NEP89 quenched the two films, and PET-MAD relaxed them, and then, with every mass set to 25 u, melted the middle of the stack at 5000 K, held it at 3200 K for 4.5 ps, cooled it to 1400 K in 9 ps and then to 100 K, and relaxed it. r²SCAN at 500 eV (PAW, Γ point, dipole correction) then relaxed it for up to 12 steps, towards 0.12 eV/Å. Atoms tagged 0 stayed where the potentials put them, and those tagged 2 moved as one body. The undoped stacks' and crystalline oxides' values were calculated beforehand in the DFT code, with the same PAW files. A threshold shift is the vacuum step of a blank, which is the same stack with a layer of HfO₂, less this stack's.", "check_against_measurements": "This method missed its check: for six elements, differences between mean shifts were 0.32 V off, where 0.25 was allowed and predicting no change gives 0.44. That supports a large change's direction, and not its size. The other quantities are unchecked. No measured shift was compared for Lu.", "limits": "There is no silicon channel, gate metal or fixed charge, and the layer was put at the interface by hand. The potentials have no explicit long-range electrostatics. PET-MAD's energies favour large dipoles more than r²SCAN's do, so it probably exaggerates differences between layers. The slab's free faces can set its gap. The melt's height is fixed by an assumed volume for each oxide, which the added thickness mostly repeats.", "note": "This is one small glass. Its step scatters from glass to glass by 0.6 to 1.2 V, depending on the layer, so only the mean of many is a prediction. A state's shares are as the DFT code divides it among the atoms, and another division would give other shares.", "zero_of_the_shifts": "The blank only adds HfO₂ to HfO₂, which should shift nothing, yet its vacuum step lies 0.26 ± 0.05 V from that of the stack with no layer, for an unknown cause. So the zero of these shifts is unsure by about that much, and those from the blank were mostly more negative than the measured ones. This layer's mean shift is negative from the blank and positive from the stack with no layer, so the calculation doesn't show which way it moves a threshold.", "threshold_shift_of_all_cells_V": {"mean": -0.252, "standard_error": 0.076, "cells": 128, "mean_from_the_stack_with_no_layer": 0.013}, "r2SCAN": {"vacuum_step_hafnia_less_silica_eV": -0.182, "slab_gap_eV": 3.903, "highest_filled_state_shares": {"Si": 0.0, "O": 0.95, "Hf": 0.05, "Lu": 0.0}, "lowest_empty_state_shares": {"Si": 0.13, "O": 0.66, "Hf": 0.04, "Lu": 0.18}, "threshold_shift_V": -1.362, "largest_force_left_eV_per_angstrom": 0.088, "dopants": {"Lu": {"effective_coordination_number": 5.4, "oxygen_bond_angstrom": 2.222, "share_of_its_oxygens_on_Si": 0.42, "share_of_its_oxygens_on_Hf": 0.75}}, "Si_O_Si_bridges": 40, "oxygens_on_one_Si": 16, "O_O_bonds": 0}, "structure_from_the_learned_potentials": {"cell_angstrom": [10.5, 10.5, 29.0], "elements": "Si O Si Si Si O O O O Si O O Si O O O O O Si O O Si O O Si Si O Si O Si O O O O Si O O Si O Si O O O Si Si O Si Si Si O Si O O O Si O O O O O O O O Si O O O O O Si O O Hf O Hf O O O O O O Hf O O O Hf Hf O Hf O O Hf Hf Hf O O Hf O Hf O O Hf Hf Hf O Hf O O O Hf O O Hf Hf Hf O O O O O O Hf O O Hf O O O O O O O O O O Hf O O Hf Hf O O O O Lu O Lu O O O O Lu O O Lu Lu O Lu O Lu O Lu O O", "tags": "00001001110001000001110011011001110110111000011011000011100110111100100022121212221221212222211121112112212222112212212112211122222111111211111111111111111111111111", "positions_angstrom": [[8.664, 9.329, 6.208], [10.185, 8.838, 6.147], [7.684, 6.596, 6.061], [7.259, 2.282, 8.487], [7.358, 8.493, 11.536], [2.057, 10.131, 6.129], [5.978, 1.662, 7.693], [1.115, 6.476, 12.009], [3.782, 6.274, 12.09], [2.73, 2.349, 9.105], [9.453, 3.037, 5.214], [3.985, 9.291, 7.604], [4.941, 5.082, 6.234], [9.755, 9.978, 9.589], [10.035, 4.465, 7.463], [1.264, 8.725, 8.193], [8.048, 9.364, 7.728], [1.68, 3.224, 8.26], [7.469, 8.053, 8.528], [2.689, 8.498, 13.048], [3.831, 7.232, 9.665], [2.691, 1.412, 17.235], [6.226, 5.941, 5.718], [8.746, 0.332, 5.598], [5.251, 4.345, 9.156], [4.747, 6.695, 10.894], [8.416, 2.32, 7.372], [8.855, 0.448, 10.533], [4.064, 3.246, 9.439], [5.539, 1.998, 6.148], [4.389, 0.881, 5.877], [0.561, 4.901, 9.922], [10.342, 7.397, 9.882], [7.856, 1.412, 9.708], [3.386, 0.126, 6.919], [2.08, 1.807, 10.557], [5.496, 5.32, 10.458], [2.026, 5.938, 6.082], [7.918, 7.935, 12.94], [2.498, 6.882, 12.831], [6.727, 3.684, 9.063], [6.88, 1.986, 5.225], [7.811, 8.13, 5.46], [4.512, 8.522, 8.906], [0.859, 4.606, 8.377], [7.818, 10.065, 11.474], [0.92, 1.875, 11.818], [1.22, 8.806, 6.571], [0.003, 6.121, 10.829], [5.868, 7.694, 11.581], [9.922, 4.499, 5.834], [8.8, 5.603, 5.439], [1.813, 5.718, 7.683], [5.887, 7.891, 8.387], [7.388, 3.644, 14.982], [0.815, 3.27, 12.637], [1.68, 0.86, 12.898], [4.932, 5.23, 7.838], [3.539, 5.602, 5.616], [1.459, 9.281, 10.717], [9.956, 1.348, 11.342], [0.9, 5.006, 5.318], [4.51, 9.625, 10.111], [0.45, 8.87, 9.578], [7.857, 7.945, 10.085], [9.27, 5.614, 11.716], [4.967, 3.49, 5.924], [1.839, 7.519, 5.829], [2.092, 0.758, 15.828], [8.409, 1.913, 5.801], [7.998, 6.759, 7.676], [3.024, 1.074, 8.162], [6.266, 5.205, 22.26], [7.378, 3.455, 21.969], [1.875, 8.772, 18.233], [10.099, 10.453, 21.772], [8.26, 10.091, 19.28], [7.708, 1.706, 23.783], [6.095, 1.727, 19.909], [4.9, 1.703, 23.735], [10.098, 3.448, 21.768], [3.602, 10.452, 23.358], [2.464, 8.274, 16.325], [2.13, 10.452, 21.966], [7.379, 10.457, 21.97], [1.923, 6.239, 16.165], [1.014, 1.702, 22.249], [0.985, 6.902, 17.954], [1.016, 8.702, 22.251], [2.458, 8.704, 23.781], [2.457, 1.705, 23.775], [8.854, 3.453, 23.356], [1.016, 5.201, 22.25], [5.126, 3.535, 19.621], [8.728, 6.019, 14.352], [3.535, 5.264, 16.608], [6.267, 8.707, 22.258], [2.311, 6.001, 14.141], [1.999, 3.414, 19.644], [1.618, 2.676, 17.677], [4.85, 10.455, 21.776], [4.777, 6.871, 19.65], [9.583, 0.458, 16.369], [8.853, 10.455, 23.358], [7.71, 5.204, 23.786], [10.018, 3.504, 17.087], [10.152, 1.704, 23.728], [4.9, 5.204, 23.734], [2.128, 6.952, 21.968], [6.264, 1.706, 22.259], [5.674, 10.188, 17.963], [3.52, 3.162, 14.587], [3.602, 6.952, 23.36], [3.6, 3.452, 23.359], [7.133, 8.783, 18.201], [10.097, 6.952, 21.768], [4.9, 8.702, 23.731], [0.564, 8.75, 19.965], [2.457, 5.202, 23.78], [3.564, 4.877, 19.476], [0.338, 7.347, 14.902], [8.856, 6.953, 23.359], [7.71, 8.709, 23.785], [7.795, 10.283, 16.592], [4.703, 3.776, 15.946], [0.965, 5.127, 20.195], [4.849, 6.953, 21.775], [10.152, 5.201, 23.725], [4.849, 3.453, 21.776], [2.129, 3.454, 21.963], [10.152, 8.698, 23.727], [2.741, 0.171, 18.28], [6.15, 5.272, 20.13], [5.957, 8.594, 20.111], [3.372, 8.326, 19.416], [10.198, 6.614, 19.533], [0.219, 10.014, 17.733], [7.378, 6.956, 21.975], [8.897, 7.937, 14.872], [10.055, 0.129, 19.623], [6.544, 2.396, 15.581], [5.829, 7.061, 18.003], [6.061, 3.813, 17.834], [9.961, 9.75, 14.779], [7.416, 5.546, 12.887], [0.731, 4.544, 15.689], [1.616, 2.486, 14.554], [9.534, 4.946, 18.419], [8.132, 3.648, 13.55], [4.154, 2.098, 17.113], [10.122, 2.158, 15.479], [3.034, 10.106, 11.505], [9.152, 1.836, 17.954], [3.521, 2.209, 19.818], [7.476, 5.64, 17.824], [4.507, 0.011, 19.648], [0.774, 1.754, 20.135], [0.039, 5.213, 13.692], [8.318, 4.166, 16.246], [1.546, 9.337, 14.735], [8.388, 7.229, 19.105], [6.749, 1.488, 17.633], [7.986, 7.595, 16.557], [6.183, 4.792, 14.768]]}, "structure_after_r2SCAN": {"cell_angstrom": [10.5, 10.5, 29.0], "elements": "Si O Si Si Si O O O O Si O O Si O O O O O Si O O Si O O Si Si O Si O Si O O O O Si O O Si O Si O O O Si Si O Si Si Si O Si O O O Si O O O O O O O O Si O O O O O Si O O Hf O Hf O O O O O O Hf O O O Hf Hf O Hf O O Hf Hf Hf O O Hf O Hf O O Hf Hf Hf O Hf O O O Hf O O Hf Hf Hf O O O O O O Hf O O Hf O O O O O O O O O O Hf O O Hf Hf O O O O Lu O Lu O O O O Lu O O Lu Lu O Lu O Lu O Lu O O", "tags": "00001001110001000001110011011001110110111000011011000011100110111100100022121212221221212222211121112112212222112212212112211122222111111211111111111111111111111111", "positions_angstrom": [[8.664, 9.329, 6.208], [10.185, 8.838, 6.147], [7.684, 6.596, 6.061], [7.259, 2.282, 8.487], [7.362, 8.461, 11.54], [2.057, 10.131, 6.129], [5.978, 1.662, 7.693], [1.115, 6.408, 11.996], [3.802, 6.173, 12.023], [2.739, 2.354, 9.099], [9.453, 3.037, 5.214], [3.985, 9.291, 7.604], [4.941, 5.082, 6.234], [9.759, 9.952, 9.582], [10.035, 4.465, 7.463], [1.264, 8.725, 8.193], [8.048, 9.364, 7.728], [1.68, 3.224, 8.26], [7.469, 8.053, 8.528], [2.725, 8.361, 13.018], [3.826, 7.229, 9.651], [2.743, 1.128, 17.141], [6.226, 5.941, 5.718], [8.746, 0.332, 5.598], [5.266, 4.351, 9.154], [4.765, 6.701, 10.87], [8.416, 2.32, 7.372], [8.858, 0.428, 10.524], [4.079, 3.255, 9.43], [5.539, 1.998, 6.148], [4.389, 0.881, 5.877], [0.574, 4.885, 9.915], [10.351, 7.382, 9.888], [7.85, 1.398, 9.7], [3.386, 0.126, 6.919], [2.082, 1.814, 10.52], [5.553, 5.348, 10.425], [2.026, 5.938, 6.082], [7.898, 7.856, 12.923], [2.521, 6.751, 12.788], [6.742, 3.692, 9.043], [6.88, 1.986, 5.225], [7.811, 8.13, 5.46], [4.512, 8.522, 8.906], [0.859, 4.606, 8.377], [7.828, 10.036, 11.463], [0.938, 1.836, 11.777], [1.22, 8.806, 6.571], [-0.004, 6.093, 10.821], [5.824, 7.755, 11.539], [9.922, 4.499, 5.834], [8.8, 5.603, 5.439], [1.813, 5.718, 7.683], [5.887, 7.891, 8.387], [7.486, 3.386, 14.88], [0.857, 3.211, 12.628], [1.691, 0.796, 12.819], [4.932, 5.23, 7.838], [3.539, 5.602, 5.616], [1.494, 9.262, 10.71], [9.965, 1.336, 11.304], [0.9, 5.006, 5.318], [4.506, 9.638, 10.088], [0.464, 8.856, 9.59], [7.853, 7.92, 10.08], [9.256, 5.554, 11.662], [4.967, 3.49, 5.924], [1.839, 7.519, 5.829], [2.116, 0.517, 15.731], [8.409, 1.913, 5.801], [7.998, 6.759, 7.676], [3.024, 1.074, 8.162], [6.334, 4.875, 22.152], [7.445, 3.125, 21.861], [1.938, 8.48, 18.17], [10.167, 10.123, 21.664], [8.31, 9.865, 19.119], [7.776, 1.376, 23.675], [6.176, 1.413, 19.794], [4.967, 1.373, 23.627], [10.166, 3.118, 21.66], [3.669, 10.122, 23.25], [2.57, 7.989, 16.281], [2.197, 10.122, 21.858], [7.447, 10.127, 21.862], [2.021, 5.974, 16.118], [1.082, 1.372, 22.141], [1.08, 6.594, 17.887], [1.084, 8.372, 22.143], [2.525, 8.373, 23.673], [2.524, 1.375, 23.667], [8.922, 3.122, 23.248], [1.084, 4.871, 22.142], [5.205, 3.215, 19.515], [8.715, 5.899, 14.284], [3.611, 4.941, 16.491], [6.334, 8.377, 22.15], [2.353, 5.848, 14.081], [2.075, 3.1, 19.559], [1.675, 2.39, 17.574], [4.918, 10.125, 21.668], [4.822, 6.551, 19.561], [9.669, 0.216, 16.272], [8.921, 10.125, 23.25], [7.778, 4.874, 23.678], [10.059, 3.255, 16.994], [10.219, 1.373, 23.62], [4.968, 4.874, 23.626], [2.196, 6.622, 21.86], [6.331, 1.376, 22.151], [5.758, 9.882, 17.846], [3.65, 2.865, 14.432], [3.67, 6.622, 23.252], [3.667, 3.122, 23.251], [7.192, 8.462, 18.122], [10.164, 6.621, 21.66], [4.968, 8.372, 23.623], [0.617, 8.436, 19.867], [2.525, 4.872, 23.672], [3.642, 4.568, 19.381], [0.347, 7.126, 14.923], [8.924, 6.623, 23.251], [7.778, 8.379, 23.677], [7.908, 9.953, 16.424], [4.793, 3.462, 15.834], [1.036, 4.806, 20.086], [4.916, 6.623, 21.667], [10.22, 4.871, 23.617], [4.916, 3.123, 21.668], [2.197, 3.124, 21.855], [10.22, 8.368, 23.619], [2.814, -0.129, 18.163], [6.238, 4.954, 20.005], [6.036, 8.275, 20.003], [3.442, 8.037, 19.342], [10.266, 6.303, 19.452], [0.295, 9.732, 17.628], [7.446, 6.626, 21.867], [8.904, 7.779, 14.868], [10.114, -0.186, 19.537], [6.684, 2.108, 15.463], [5.87, 6.748, 17.918], [6.129, 3.481, 17.72], [10.042, 9.541, 14.669], [7.422, 5.353, 12.832], [0.805, 4.31, 15.617], [1.683, 2.334, 14.52], [9.575, 4.647, 18.358], [8.259, 3.485, 13.459], [4.2, 1.8, 16.966], [10.17, 1.934, 15.385], [3.075, 10.041, 11.57], [9.185, 1.587, 17.822], [3.601, 1.89, 19.684], [7.514, 5.329, 17.797], [4.579, -0.306, 19.533], [0.843, 1.425, 20.015], [0.04, 5.088, 13.683], [8.389, 3.96, 16.139], [1.598, 9.071, 14.749], [8.47, 6.951, 19.038], [6.878, 1.163, 17.563], [8.016, 7.28, 16.519], [6.248, 4.502, 14.656]]}, "run_times": ["melt and quench of 2 cells with the learned potential PET-MAD, 64 runs (164 atoms): 2,737 to 4,659 s each on 4 vCPUs (AMD EPYC, Intel Xeon).", "r²SCAN relaxation, 128 runs (164 atoms): 130 to 1,307 s each on 16 vCPUs (AMD EPYC, Intel Xeon).", "HSE06 single point, 4 runs (164 atoms): 473 to 563 s each on 16 vCPUs (AMD EPYC)."]}